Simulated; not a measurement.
{"formula": "Ba2Pd(PO4)2", "space_group": "C2/m", "property": "large polarons", "method": {"name": "r²SCAN, by Fröhlich's model and Feynman's solution of it, from the band masses, the Born charges and the vibrations at Γ", "program": "dft", "known_error": "In our tests on six simple semiconductors and halides, the electrons' coupling lay within 20% of the value that follows from measurements in five (listed by Devreese, arXiv:cond-mat/0004497) and was half of it in CuCl (whose measured phonon we took from memory), and holes, edges of d or f bands and compounds of Pb, Bi or Po weren't tested."}, "notes": ["Masses are in electron masses, at the polar phonons' energy from each band edge, and α is the Fröhlich coupling. The model leaves out short-range forces, which can trap a carrier whatever its α.", "Here k is in the reciprocal vectors of the cell that is given.", "The remaining notes are on the crystal's structure and ground state.", "In our tests on compounds of Rh, Ir, Pd, Pt or Au with oxygen or a halogen, the gap in r²SCAN was typically 30 to 50% narrower than HSE06's, which may itself be too wide."], "caution": "Some of these results are doubtful; see the notes after them.", "values": {"electron_frohlich_coupling": null, "electron_polaron_binding_meV": null, "electron_polaron_mass_m_e": null, "hole_frohlich_coupling": 10.4, "hole_polaron_binding_meV": null, "hole_polaron_mass_m_e": null, "mean_longitudinal_polar_phonon_meV": 46}, "structure": {"cell": {"a": 12.248, "b": 5.196, "c": 6.91, "beta": 104.83}, "sites": [["Ba", "4i", 0.3283, 0, 0.2865], ["Pd", "2a", 0, 0, 0], ["P", "4i", 0.3644, 0, 0.7948], ["O", "4i", 0.2446, 0, 0.6555], ["O", "4i", 0.453, 0, 0.6777], ["O", "8j", 0.1274, 0.2597, 0.0649]], "relaxed_in": "r²SCAN", "starting_structure": "a calculated one, made by putting other elements into a structure from the Materials Project or the Crystallography Open Database and relaxing it with the learned potential PET-OMat"}, "ground_state": {"method": "r²SCAN", "program": "dft", "energy_above_hull_meV_per_atom": 6, "magnetic_order": "none"}, "notes_on_the_results": {"notes": ["ε∞ is 3.01 and ε₀ is 6.80, and 1/ε∞ − 1/ε₀, as a mean over directions, is 0.186. The longitudinal polar modes that screen most lie between 16 and 132 meV. One mean stands for them only roughly.", "Electrons, at the zone-boundary point k = (0.5, 0.5, 0): the conductivity mass is 2.5, and α uses ⟨√m⟩² = 7.2. Summed over the polar modes, α is 9.58, and with a mean phonon of 43 meV the length √(ħ/2mω) is 3.5 Å. The polaron is bound by 549 meV, and its mass is 5400. With the band's anisotropy, the coupling is taken to add to the polaron's mass as α = 18.89 would in a round band. By direction and band, the masses run from about 0.82 to 170 or more, so one mass stands for them only roughly. The polaron's binding and mass are unsure, since so strongly coupled a carrier may well trap itself and hop, which a large polaron's model doesn't describe. None of these numbers for the electrons counts as a value, since in some directions their band turns back short of the energy at which its mass is fitted, which can make the conductivity mass several times too light.", "Holes, at the zone-boundary point k = (0.5, 0.5, 0): the conductivity mass is 4.1, and α uses ⟨√m⟩² = 8.6. Summed over the polar modes, α is 10.39, and with a mean phonon of 44 meV the length √(ħ/2mω) is 3.2 Å. The polaron is bound by 632 meV, and its mass is 6300. With the band's anisotropy, the coupling is taken to add to the polaron's mass as α = 17.35 would in a round band. By direction and band, the masses run from about 1.6 to 60 or more, so one mass stands for them only roughly. The polaron's binding and mass count as no value, since so strongly coupled a carrier may well trap itself and hop, which a large polaron's model doesn't describe."]}, "run_times": {"this_property": ["r²SCAN DFPT Γ-point phonons, permittivity and Born charges with their ground state (13 atoms, 72 k-points, 192-point k-mesh for the field's response in a reduced basis): 7.8 min on 16 vCPUs (Intel Xeon).", "r²SCAN single point with band energies (13 atoms, 48 k-points, bands at 189 k-points): 14 s on 16 vCPUs (AMD EPYC).", "Together these used 2.1 vCPU-hours."]}}